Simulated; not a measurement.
{"film": "amorphous In–Ga oxide (In:Ga = 1:1)", "defect": "one H in an oxygen vacancy", "series": "Single H atoms in oxygen vacancies in amorphous In–Ga oxide (In:Ga = 1:1), from site to site", "method": "Plane-wave PAW DFT in our DFT code, at the one k-point (¼, ¼, ¼) and at the film's own fixed lattice. r²SCAN found the structures, with the middle of a smooth cutoff at 330 eV in the searches and then at 540 eV. HSE06, DD-PBE0 and HISS are single points at those structures, at 510 eV. DD-PBE0 has 1/ε∞ = 0.275 of exact exchange, by the film's calculated ε∞, and HISS is a double range-separated hybrid. An even number of electrons was relaxed without spin, and then tested for a lower magnetic state in r²SCAN, but in the hybrids only at saddles with a narrow gap. \"HSE06, relaxed\" is no single point, but has each structure converged again in HSE06. At each charge DFT relaxed starting structures about the site, and for a full shell that stayed there a learned potential proposed more. The lowest form at the site was taken, which needn't be the lowest in the cell. Where hops were searched, it then settled, step by step, into any lower minimum that it reaches with its electrons kept, either over less than 0.2 eV or, if that minimum is no hop away, by a way no higher than its lowest hop. Values are for the settled form unless they say otherwise. Only forms with the H on metal were searched, and a hydroxyl beside trapped electrons may lie lower. Further electrons count as the defect's if a metal within 4.2 Å of the H has a good share of them, so their trap may be a new bond beside it. Some starts at −1 moved metals or an O by 1 to 3 Å to make room for one, and how fast such a form arises is unknown. The learned potential followed up only the first round of those starts, and only where that gave a new or lower form. A formation energy has the Fermi level at the conduction edge, counts O from ½O₂ and H from ½H₂ at rest, and has Kumagai and Oba's correction for a charge's images. A level (q/q′) is the Fermi level at which those charges tie. Levels are counted from the same method's conduction edge in the perfect cell, with its atoms at rest, so a negative one is in the gap and a positive one in the band. That edge is at Γ, from a 2×2×2 mesh. Electrons that spread over more than a quarter of the atoms are the band's, and give no value. Atoms' shares and charges, lengths and harmonic wavenumbers are r²SCAN's. A free energy adds the ideal gas and three modes for each atom that comes or goes, and no other change in the film's vibrations or edges. To see whether the glass itself had relaxed, each full shell's form was undone, with any missing O put back in the best of up to 25 holes. A form one hop away wasn't, and may include such a gain. It's the end of one of the lowest few hops, and others may end lower. In, Ga and Zn count as bonded to O within 2.65, 2.35 and 2.5 Å, and to H within 2.45, 2.2 and 2.25. A bond to O is broken or made if it passes that by 0.15 Å on both sides. Coordinates are in Å from the O, the vacant site, the H or the middle of two H.", "film's_making": "The film is modelled by 8 cubic, periodic and stoichiometric cells of 180 atoms, with no surface and no hydrogen of their own. A learned potential cooled each from a melt, at 10 K/ps from 1,900 to 700 K, at no pressure. r²SCAN relaxed the cells to zero pressure, though a cube keeps a shear stress of about 1 GPa, and aged them: it put a vacancy (neutral, and +2) or a proton at each O, or a hydride beside each metal atom, relaxed, undid that and relaxed again, and kept any form that was over 0.04 eV lower with no O–O or metal–metal bond. A wider search can still find lower ones. A sputtered or ALD film isn't made so, and its structure may differ.", "known_errors": "At 34 sites r²SCAN's search was repeated with twice the effort and another seed. Of their 60 forms, 49 kept their energy within 0.05 eV. Seven came out lower, by up to 0.4 eV (about 30% of r²SCAN's gap), and four higher, by up to 0.75. Forms in five compositions were relaxed again in cells eight times as large, in r²SCAN at the lower cutoff and with no new search. Some bare vacancies then gave their electrons to the band, and fell by 0.4 to 1.5 eV (30% of r²SCAN's gap or more), so the small cell can hold forms that a film wouldn't. They were all three neutral ones whose filled level lay within 0.3 eV of the conduction edge, three of 13 from there to 0.7, and seven of nine at +1 within 0.6, but none of 13 deeper forms. With electrons kept at the defect, 39 levels moved by 0.05 eV (root mean square; 4% of that gap), and 81 formation energies by 0.06, but 20 others, in which more than five atoms move over 0.5 Å, by 0.18 (15%). At the same structures, 16 r²SCAN levels differed in VASP by 0.04 eV, and 40 formation energies by 0.07 (root mean squares; 3 and 5% of the gap). From each method's conduction edge, 29 levels lay on average 0.57 eV higher in r²SCAN than in the RPA with G₀W₀'s edge, and 0.40 higher in HSE06 (19 and 14% of G₀W₀'s gap). DD-PBE0's and HISS's differed from the RPA's by 2 and 5% of it (root mean squares), though their gaps are 17% wider. Those tests were made before starts that rearrange the film were added at −1. With about twice the starts, that form's energy then stayed within 0.05 eV at 11 of 16 sites, fell at two, by up to 0.7 eV (about half of r²SCAN's gap), and rose at three, by up to 0.5. In cells eight times as large, 20 forms with two electrons trapped beside one H were relaxed again too. Five of the nine whose filled level lay over r²SCAN's conduction edge or within 0.3 eV of it gave them to the band, but none of 11 deeper ones. With their electrons kept, their levels moved by 0.05 eV (root mean square; 3% of r²SCAN's gap). ", "lab_check": "We found no measured thermodynamic level or formation energy of this defect in an amorphous film, so those and their trends with composition are unchecked. In crystalline ZnO, r²SCAN makes H on an O site a shallow donor, as is observed. Five of hydrogen's harmonic wavenumbers in crystalline ZnO and In₂O₃ were 5.3% from measured ones in r²SCAN (root mean square, with the stretches' anharmonicity taken out), which just misses our bar of 5%. This defect's two were 8% low and 5% high. HSE06's gap of amorphous InGaZnO₄ is 21% under measured ones, and DD-PBE0's and HISS's are 8 to 9% over.", "cell": {"atoms": "In36 Ga36 O108", "side_Å": 13.31, "film's_density_g/cm³": 6.02}, "site": "cell 4, site 91 (In3Ga), an O that was chosen at random, apart from its cell's others", "that_O_in_the_perfect_film": {"its_metals_(and_how_many_O_each_has)": "Ga at 1.90 Å (4 O), In at 2.16 Å (5 O), In at 2.20 Å (6 O), In at 2.39 Å (6 O)", "Bader_charge_e": -1.31, "electron's_potential_energy_over_the_mean_at_O_eV": -0.72, "atoms_within_3.5_Å_xyz": "O 0.00 0.00 0.00; Ga 0.79 1.08 -1.36; In 0.36 -2.12 -0.24; In -1.83 0.90 0.82; In 0.97 -0.01 2.18; O 1.96 1.63 1.19; O 0.78 -2.13 1.87; O 2.53 0.59 -1.38; O -1.06 0.43 2.84; O 0.03 0.75 -2.97; O -0.88 2.82 1.03; O -3.09 -0.71 0.44; O -2.21 1.99 -1.21; O -0.05 -2.35 -2.28; O 0.66 2.95 -1.32; Ga 3.27 0.50 0.30; O -1.20 -3.20 0.52; Ga -1.78 1.10 -2.79"}, "cell's_gap_eV": {"r²SCAN": 1.42, "HSE06": 2.5, "DD-PBE0": 3.45, "HISS": 3.5, "HSE06, relaxed": 2.54}, "calculated_static_permittivity_in_the_correction": 12.9, "charges": [{"charge": "+1", "starting_structures": "28", "hydrogen_is": "H on metal", "hydrogen": [{"nearest_O_Å": 2.56, "its_metals": "Ga at 1.69 Å (4 O), In at 2.05 Å (5 O)", "Bader_charge_e": -0.47}], "from_the_chosen_site_Å": 0.53, "film's_change": {"furthest_move": "In by 1.20 Å", "move_over_0.5_Å": "1 In and 5 O", "bonds_broken": "3 In–O", "bonds_made": "2 In–O"}, "atoms_within_3.5_Å_xyz": "H 0.00 0.00 0.00; Ga 1.12 0.82 -0.96; In -1.56 0.71 1.12; O 2.00 1.10 1.16; O 0.42 0.59 -2.66; O -1.91 1.78 -0.94; In 1.26 -0.47 2.50; O -0.57 2.61 1.32; Ga -1.40 0.87 -2.50; O -2.04 -0.82 -2.08; O 2.82 0.18 -1.16; O 0.99 2.72 -1.02; O -2.87 -0.90 0.86; O -0.70 0.15 3.06; O 0.46 -2.62 -1.95; O 1.02 -2.58 1.87", "H's_wavenumbers_cm⁻¹": [1393, 852, 800], "formation_energy_eV": {"r²SCAN": 4.0, "HSE06": 4.12, "DD-PBE0": 4.59, "HISS": 5.01, "HSE06, relaxed": 4.13}, "of_which_the_images'_correction_in_r²SCAN_eV": 0.05, "to_add_for_a_free_energy_eV": {"note": "Those two gases can't be in equilibrium together. In H₂, water sets a far lower potential for O, which wasn't calculated."}}, {"charge": "0", "starting_structures": "11, of which 11 gave electrons to the conduction band", "no_form": "r²SCAN found none here, and the hybrids weren't tried."}, {"charge": "−1", "starting_structures": "74, of which 39 gave electrons to the conduction band, 2 went to another place or bonding and 1 trapped their charge elsewhere in the film", "hydrogen_is": "H on metal", "hydrogen": [{"nearest_O_Å": 2.513, "its_metals": "Ga at 1.58 Å (3 O), In at 2.02 Å (5 O)", "Bader_charge_e": -0.49}], "trapped_electrons": {"of_the_highest_filled_level": "In with 4 O has 21% (and gains 0.66 e), In with 5 O has 11% (and gains 0.32 e)", "closest_of_those_metals": "In–In at 2.91 Å, against 3.27 in the perfect film"}, "from_the_chosen_site_Å": 0.93, "film's_change": {"furthest_move": "O by 0.35 Å"}, "atoms_within_3.5_Å_xyz": "H 0.00 0.00 0.00; Ga 1.12 0.54 -0.98; In -1.47 0.26 1.35; O -1.95 1.40 -0.74; O 0.36 0.21 -2.60; O -0.59 2.18 1.54; Ga -1.45 0.46 -2.28; O 1.06 2.39 -0.85; In 0.83 -2.62 0.45; O 2.17 0.87 1.63; O 2.77 -0.19 -0.89; O -2.12 -1.23 -1.90; In 1.28 -0.87 2.72; O -2.65 -1.38 0.94; O 0.32 -2.91 -1.66; Ga -1.14 3.17 -0.13; O -0.78 -0.26 3.38", "H's_wavenumbers_cm⁻¹": [1809, 792, 678], "trapped_electrons'_Kohn–Sham_level_eV": {"r²SCAN": 0.22, "HSE06": -0.18, "DD-PBE0": -0.96, "HISS": -0.53, "HSE06, relaxed": -0.49}, "formation_energy_eV": {"r²SCAN": 5.55, "HSE06": 5.16, "DD-PBE0": 4.84, "HISS": 5.24, "HSE06, relaxed": 5.08}, "of_which_the_images'_correction_in_r²SCAN_eV": 0.09, "to_add_for_a_free_energy_eV": {"for its H, against 0.05 bar of H₂": {"100 °C": 0.32}, "note": "Those two gases can't be in equilibrium together. In H₂, water sets a far lower potential for O, which wasn't calculated."}}], "level_(+1/−1)_from_the_conduction_edge_eV": {"r²SCAN": 0.78, "HSE06": 0.52, "DD-PBE0": 0.12, "HISS": 0.12, "HSE06, relaxed": 0.48}, "stable_charge_at_the_conduction_edge,_before_any_hop": {"r²SCAN": "+1", "HSE06": "+1", "DD-PBE0": "+1", "HISS": "+1", "HSE06, relaxed": "+1"}, "those_methods_agree_on_it": true, "formation_energy_of_this_site's_vacancy_with_no_H,_before_any_settling_elsewhere,_by_charge_eV": {"+2": {"r²SCAN": 4.52, "HSE06": 4.81, "DD-PBE0": 5.69, "HISS": 6.13, "HSE06, relaxed": 4.89}, "0": {"r²SCAN": 4.48, "HSE06": 4.27, "DD-PBE0": 4.35, "HISS": 4.81, "HSE06, relaxed": 4.27}}, "energy_of_filling_it_from_H₂,_for_each_H,_with_electrons_at_the_conduction_edge_eV": {"from charge 0 to +1": {"r²SCAN": -0.48, "HSE06": -0.15, "DD-PBE0": 0.24, "HISS": 0.2, "HSE06, relaxed": -0.14}, "from charge +2 to +1": {"r²SCAN": -0.52, "HSE06": -0.69, "DD-PBE0": -1.1, "HISS": -1.12, "HSE06, relaxed": -0.76}}, "notes": ["At charge −1, in r²SCAN and HSE06, the highest filled level lies over the conduction edge or within 0.3 eV of it, so in a larger cell the band may take its electrons."], "note_on_the_runs": "A run of rough relaxations has up to four, with the time of all and the steps of the longest.", "run_times": ["rough r²SCAN relaxations of a search, in our DFT code, 26 runs (180 atoms): 83 to 1,340 s each on 8 vCPUs (AMD EPYC).", "relaxations with a learned potential, and not DFT, 2 runs (180 atoms): 8 to 9 s each on one shared H100.", "rough r²SCAN relaxations of a search, in our DFT code, 28 runs (180 atoms): 82 to 3,226 s each on 4 vCPUs (AMD EPYC, Intel Xeon).", "r²SCAN relaxation and single point, in our DFT code, 2 runs (180 atoms): 463 to 546 s each on 8 vCPUs (AMD EPYC, Intel Xeon).", "single points in HSE06, DD-PBE0, HISS, with the search for lower states, in our DFT code, 2 runs (180 atoms): 39 to 41 s each on one H200.", "HSE06 relaxation and single point, in our DFT code, 2 runs (180 atoms): 21 to 26 s each on one H200.", "r²SCAN force constants by finite differences, in our DFT code, 3 runs (180 atoms): 183 to 351 s each on 8 vCPUs (AMD EPYC).", "single points in HSE06, DD-PBE0, HISS, with the search for lower states, in our DFT code (180 atoms): 70 s on one H100.", "HSE06 relaxation and single point, in our DFT code (180 atoms): 28 s on one H100.", "the molecule O₂ in each method, in our DFT code (2 atoms): 256 s on 8 vCPUs (AMD EPYC).", "the molecule H₂ in each method, in our DFT code (2 atoms): 149 s on 8 vCPUs (AMD EPYC).", "rough r²SCAN relaxations of a search, in our DFT code (180 atoms): 12 s on one H200.", "r²SCAN relaxation and single point, in our DFT code (180 atoms): 20 s on one H200.", "single points in r²SCAN, HSE06, DD-PBE0, HISS, with the search for lower states, in our DFT code (180 atoms): 140 s on one H200.", "single points in HSE06, with the search for lower states, in our DFT code (180 atoms): 45 s on one H200."]}